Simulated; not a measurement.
{"step": "SiH2I2* → SiH2I* + I*", "covered_by": "CH2CHCH2*, 6 in the cell, or 5.2 a nm²", "face": "NiSi₂(111)", "about": "Part of a network of reactions for the thermal atomic layer deposition of NiSi2 on itself. The slab was cut from the crystal at rev-vdW-DF2's lattice (a = 5.437 Å), and is 10.9 Å thick, with its lowest 50% of atoms held and Si outermost. In rev-vdW-DF2 it had the lowest surface energy of 18 endings of 9 low-index faces that aren't polar, each in its smallest cell, at chemical potentials midway between those of the film's equilibria with its two neighbouring solids. In rev-vdW-DF2's tests of this slab with Cl, CO and an adatom, a finer k-mesh than the energies' moved an energy of adsorption by up to 0.02 eV (2.5%), a wider cell (where the site was the same) by 0.009 eV (1.1%), and more held layers by 0.01 eV (1.2%), where the percentages are of those energies' mean size.", "method": "Plane-wave PAW DFT in our DFT code. rev-vdW-DF2 made the structures and vibrations, from starts that learned potentials proposed, and r²SCAN+rVV10, optB88-vdW and RPBE are single points on those structures. optB88-vdW is close kin to rev-vdW-DF2, so their agreement shows little. RPBE has no dispersion, so it binds large fragments too weakly, to the slab and to each other. A star marks what is adsorbed. Energies are electronic, with no zero-point energy unless they say so. PET-MAD ran with D3 dispersion. The slab is Ni36Si72, with its lowest 54 atoms held, in a cell of 1.15 nm² by 30 Å, with a dipole correction. Its k-mesh is 2×2 shifted for structures and 3×3 shifted for energies, which are extrapolated from a Gaussian smearing of 0.2 eV. Each energy had a search for lower electronic states. rev-vdW-DF2's also tested for a magnet, and the other methods have spin only where it found one. In a bond or a structure the slab's atoms are marked (s) and the layer's (l), and z is from the slab's highest atom under the layer alone. Atoms count as bonded within 1.22 times the sum of their covalent radii plus 0.1 Å, and hollows of different stacking aren't told apart. Wavenumbers are with the slab held still, so by the reduced mass the stretch of a bond to one of its atoms is too low, by up to about half where that atom is much the lighter. The layer is held still too, so the stretch of a heavy atom's bond to one of its light atoms can be several times too low. The layer's copies are spectators, and whatever the equation names is added to them. Every structure has that same count, which stay whole on the slab but are arranged anew, and its energy is taken against the layer alone, as its own search arranged it, which needn't be the lowest way. What is added can squeeze the spectators into the rest of a small cell, which can cost more than on a wide face at this coverage. Only a metal atom that is added, bare or in a complex, may bond to spectators, and not if one of its ligands is their like. Any other bond to one counts as another species, and so as another step. Whether such a layer would form, or last at a process's temperature, isn't tested here. Each reactant and product is at its lowest found, in a cell of its own with the whole layer. But SiH2I2* was sought by landing the free molecule, so a lower form may lie behind a barrier. A path may pass through such a form, and the values still count from the given one.", "the_layer_alone_in_rev-vdW-DF2": {"copies_by_their_bonds": {"C to 1 Si": 4, "C to 1 Si (×3)": 2}, "it_rebuilds_the_face": "It moves atoms of the slab by up to about 0.9 Å."}, "search": "The learned potential PET-MAD began 18 scans and 40 guesses with the bonds half made, tried tops in 112 further arrangements of the spectators, and refined the lowest. DFT tried 1 of its lowest paths, and a lower one may exist. Moves between sites, of the spectators too, are taken to be faster than the step.", "known_errors": ["Against 15 barriers of small molecules on Ru, Rh, Ir and NiAl, derived from measurements (three are those of functionals that match molecular beams, one of them RPBE), the mean absolute error was 0.41 eV (46% of the mean size) in rev-vdW-DF2, 0.50 (55%) in r²SCAN+rVV10, 0.35 (39%) in optB88-vdW and 0.16 (18%) in RPBE. On average rev-vdW-DF2 put the 7 from the gas 0.56 eV (77%) too low, the 5 splittings on the surface 0.29 eV (31%) too low and the 3 recombinations 0.28 eV (22%) too high. In rev-vdW-DF2, 29 differences between them of over 0.2 eV (0.87 on average) were 58% off, and 86% had the right sign. So rev-vdW-DF2 missed our pass mark (0.2 eV and 25%, with differences under 50% off and 85% right in sign). RPBE met it. Trends between faces are barely tested. No measured case had a halogen, a precursor or a large ligand, or was on Mo or a silicide.", "That check is of clean faces. Among spectators only two values were checked, water's binding among O on Ru and CO's barrier to burning among O on Rh (with 0.44 of a layer, against the measured 0.5), and the mean absolute error was 0.18 eV (20% of the mean size) in rev-vdW-DF2, 0.33 (37%) in r²SCAN+rVV10, 0.18 (21%) in optB88-vdW and 0.27 (30%) in RPBE. These are too few for a pass.", "A lower arrangement may exist. A fragment that is no step's reactant has seldom had such a start.", "Of 161 random states and tops on covered faces, a search twice as long from another seed found one lower by over 0.1 eV for 29 (18%), by 1.12 eV at most, and only a higher one for 25. It found one for 1 of the 2 that had none.", "In 14 random cases with no spin in the narrower cells, VASP's r²SCAN+rVV10 gave the saddles' heights over their two ends within 0.008 eV of this program's on average (1.0% of their mean size), and 0.04 eV at worst."], "outcome": "On the lowest proposed path DFT couldn't converge this step's saddle, so the barrier is only an estimate, which may be too high or too low. The top is no stationary point: DFT relaxed it with its reacting coordinates held where PET-MAD's path was highest, and with springs on any other bond within the adsorbate that was about to part. ", "top_above_the_reactants_eV": {"clean": {"rev-vdW-DF2": 0.24, "r²SCAN+rVV10": 0.31, "optB88-vdW": 0.26, "RPBE": 0.41}}, "top_above_the_free_molecule_eV": {"clean": {"rev-vdW-DF2": -0.3, "r²SCAN+rVV10": -0.24, "optB88-vdW": -0.39, "RPBE": 0.67}}, "top_above_the_products_eV": {"clean": {"rev-vdW-DF2": 1.31, "r²SCAN+rVV10": 1.54, "optB88-vdW": 1.33, "RPBE": 1.4}}, "reaction_energy_eV": {"covered": {"rev-vdW-DF2": -0.27, "r²SCAN+rVV10": -0.63, "optB88-vdW": -0.03, "RPBE": 0.99, "range": "1.62 eV, 338% of their mean size (0.60 eV without RPBE)", "signs": "differ, but only by RPBE's"}, "clean": {"rev-vdW-DF2": -1.08, "optB88-vdW": -1.07, "RPBE": -0.99}}, "in_rev-vdW-DF2": {"apart": {"SiH2I2*": "it lies clear of the slab", "I*": "I to 1 Si", "SiH2I*": "Si to 1 Si"}, "at_the_top": {"bonds_to_the_slab_Å": {"Si2–Si(s)": [2.65]}, "own_bonds_Å": {"I1–Si2": 3.01, "Si2–H3": 1.47, "Si2–H4": 1.46, "Si2–I5": 2.46}, "bader_charge_e": -0.29, "bader_charges_e": {"I1": -0.53, "Si2": 1.93, "H3": -0.62, "H4": -0.62, "I5": -0.45}, "work_function_eV": {"the_layer_alone": 3.99, "with_it": 5.24}, "wavenumbers_cm-1": "202i 13 42 49 54 68 83 182 339 454 513 610 697 2271 2353", "to_the_nearest_spectators_Å": ["H4–H(l) 1.83", "H3–H(l) 1.97", "Si2–H(l) 2.75"], "structure_Å": "I1 0.00 0.00 4.32; Si2 -0.44 -1.99 2.10; H3 1.00 -1.74 1.96; H4 -1.47 -0.97 1.95; I5 -0.96 -3.67 3.81; Si(s) -0.84 -2.60 -0.45; H(l) -2.10 0.75 1.84; H(l) 2.65 -2.81 1.86; H(l) 0.69 -4.31 1.18"}}, "notes": ["The two faces' tops are bound in unlike ways, so their difference includes a change of path.", "In RPBE the reactant lies above the free molecule at this structure, so barriers and rates from that state mean little there."], "notes_on_the_results": {"doubts": ["SiH2I2*, with the layer, moves an atom of the slab by about 0.92 Å, so it doesn't simply lie on the face as that was cut.", "I*, with the layer, moves an atom of the slab by about 1.09 Å, so it doesn't simply lie on the face as that was cut.", "The top, with the layer, moves an atom of the slab by about 1.21 Å, so it doesn't simply lie on the face as that was cut."]}, "run_times": ["a search for a fragment's layers with the learned potential PET-MAD (196 atoms): 9,263 s on 16 vCPUs (AMD EPYC).", "anneals by molecular dynamics, and relaxations with a learned potential, and not DFT (156 atoms): 119 s on one shared H100.", "relaxations with a learned potential, and not DFT (156 atoms): 1 s on one shared H100.", "rev-vdW-DF2 relaxation of a slab in our DFT code, 5 runs (156 atoms): 159 to 388 s each on 16 vCPUs (AMD EPYC, Intel Xeon).", "rev-vdW-DF2 single point on a slab in our DFT code, with a search for lower electronic states, 3 runs (156 to 161 atoms): 41 to 1,149 s each on 16 vCPUs (AMD EPYC, Intel Xeon).", "a search for a fragment's poses with the learned potential PET-MAD (113 atoms): 579 s on 16 vCPUs (AMD EPYC).", "a search for a step's saddles with the learned potential PET-MAD, 2 runs (113 to 161 atoms): 2,275 to 5,905 s each on 16 vCPUs (AMD EPYC, Intel Xeon).", "a search for a fragment's poses among spectators with the learned potential PET-MAD (161 atoms): 1,769 s on 16 vCPUs (AMD EPYC).", "rev-vdW-DF2 search for a saddle and its ends in our DFT code, with the learned potential PET-MAD choosing the steps (161 atoms): 10,267 s on 16 vCPUs (Intel Xeon).", "r²SCAN+rVV10 single point on a slab in our DFT code, with a search for lower electronic states, 2 runs (156 to 161 atoms): 301 to 353 s each on 16 vCPUs (AMD EPYC, Intel Xeon).", "optB88-vdW single point on a slab in our DFT code, with a search for lower electronic states, 2 runs (156 to 161 atoms): 101 to 257 s each on 16 vCPUs (AMD EPYC, Intel Xeon).", "RPBE single point on a slab in our DFT code, with a search for lower electronic states, 2 runs (156 to 161 atoms): 98 to 216 s each on 16 vCPUs (AMD EPYC, Intel Xeon).", "rev-vdW-DF2 force constants of an adsorbate by finite differences in our DFT code (161 atoms): 762 s on 16 vCPUs (Intel Xeon)."]}